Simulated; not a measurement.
{"formula": "LaRhGe", "space_group": "P2_1/c", "property": "optical response and colour of a metal", "method": {"name": "r²SCAN", "program": "dft", "known_error": "In our tests on 21 metals, its reflectance near 633 nm missed the measured one by 4 percentage points in the median, but by 19 to 28 in copper, TiN and AuAl₂, and in an earlier test by 38 in VN."}, "notes": ["The spectrum is that of independent particles, without local fields or spin–orbit coupling. The free electrons' damping isn't calculated, but taken as 0.1 eV. The transitions between bands are smeared by 0.1 eV, and their lifetimes, which would smooth peaks and dips, are left out.", "A reflectance is a flat surface's at normal incidence, and the colour is that of its mirror reflection in daylight. They and ε are means over polarisations. The film is free-standing and has that mean ε, and the sunlight is AM1.5G. The sphere is far smaller than the wavelength, and a value for a range is a mean over photon energy.", "r²SCAN misplaces the f levels of La, so the transitions from or to them are unreliable.", "The lowest plasmon is taken as the first energy at which ε₁ rises through zero with an ε₂ under 2, or under 5 if that zero is sharp. The strongest peak of energy loss can lie far higher. Over 8 eV ε₁ often grazes zero, so the plasmon can be many eV wide, and another zero could have counted. Its energy hasn't been tested against measurement.", "The remaining notes are on the crystal's structure and ground state.", "The crystal lies 116 meV per atom above another structure of this formula, one from Alexandria in space group P2_1/c too but with its atoms arranged differently."], "values": {"unscreened_plasma_energy_of_free_electrons_eV": 2.7, "least_unscreened_plasma_energy_over_polarisations_eV": 2.26, "polarisation_of_plasmon_and_onset": "in the direction in which the crystal conducts best", "lowest_plasmon_eV": 13.45, "interband_onset_eV": null, "reflectance_percent": {"450 nm": 46, "550 nm": 51, "633 nm": 55, "650 nm": 56}, "permittivity_at_633_nm": {"ε1": -2.7, "ε2": 18}, "interband_ε2": {"0.5 eV": 77, "0.75 eV": 48, "1 eV": 33, "1.25 eV": 25, "1.5 eV": 24, "2 eV": 17, "3 eV": 11, "5 eV": 8.5}, "plasmonic_quality_−ε1/ε2_at_633_nm": 0.15, "colour_CIELAB": {"L*": 77, "a*": 2, "b*": 6, "C*": 6}, "sunlight_absorbed_by_an_opaque_piece_percent": 44, "daylight_through_a_10_nm_film_percent": 29, "width_of_hyperbolic_range_eV": 0.0, "absorption_of_a_small_sphere_in_water_um2_per_um3": {"400 to 700 nm": 19, "700 to 1350 nm": 5.6}, "mean_interband_ε2_from_800_to_2500_nm": 38}, "structure": {"cell": {"a": 6.003, "b": 6.588, "c": 7.416, "beta": 115.72}, "sites": [["La", "4e", 0.2078, 0.1492, 0.3731], ["Rh", "4e", 0.2541, 0.6068, 0.5786], ["Ge", "4e", 0.355, 0.5944, 0.2867]], "relaxed_in": "r²SCAN", "starting_structure": "a calculated one from the Alexandria database"}, "ground_state": {"method": "r²SCAN", "program": "dft", "energy_above_hull_meV_per_atom": 116, "magnetic_order": "none"}, "notes_on_the_results": {"notes": ["The free electrons' plasma energy is 2.70 eV (3.1 nearly perpendicular to the ab plane, 2.7 along b and 2.3 at 3° from a). The plasmon is given for light polarised in the direction in which the crystal conducts best. That polarisation's ε₁ first rises through zero at 1.40 eV, but with an ε₂ of 24 that is too damped to count as a plasmon. The lowest zero that is sharp, or has little loss, is the plasmon at 13.45 eV.", "For light polarised in the direction in which the crystal conducts best, the ε₂ of the transitions between bands is already over 1 at 0.3 eV, the lowest energy that is looked at, so no onset is given. A clear window, in which it stays under 1 just above the plasmon, is looked for only where the plasmon lies under 5 eV.", "At 633 nm, by axis, ε is −6.3 + 19i at 22° from c, −4.6 + 17i along b and 2.7 + 17i at 48° from a. Depending on the polarisation, the reflectance runs from 49 to 60%, a contrast of 11 points.", "The absorption of a small sphere of it in water has no strong, clear peak between 0.5 and 5 eV, but rises to 58 μm² per μm³ by 5 eV. The sphere's plasmon needs ε₁ near −3.5 and a small ε₂.", "From 1.19 eV to 3.43 eV, ε₁ is negative for one polarisation and positive for another, and that is the widest of several such stretches. But to count as hyperbolic it has to be larger in size than ε₂ in both, and no such range is 0.05 eV wide. Within that stretch it comes nearest at 1.72 eV, where ε is −7.3 + 27i at 21° from c and 3.4 + 18i at 47° from a."]}, "run_times": {"this_property": ["r²SCAN single point with independent-particle optics (12 atoms, 252 k-points, 228 bands, k·p interpolation between the k-points): 80 s on 16 vCPUs (AMD EPYC)."]}}